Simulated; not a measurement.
{"formula": "EuCd2P2", "space_group": "P-3m1", "property": "relaxed structure and ground state", "method": {"name": "BEEF-vdW", "program": "VASP 6.6.1", "in_general": "The crystal is relaxed with density functional theory in VASP, a plane-wave PAW code, using BEEF-vdW, a nonlocal van der Waals functional that was trained on molecules, solids and surfaces, with spin. DFT starts from a learned potential's guess (PET-MAD or PET-OMat) where that lies near the starting structure, and from the starting structure too where the guess goes far. A few collinear magnetic orders are tried wherever a moment survives, and the relaxation keeps the starting symmetry unless such an order lowers it. All this is at 0 K, for perfectly ordered crystals, without zero-point energy, spin–orbit coupling or a Hubbard U. VASP gives the energies, forces and stresses, and our own optimiser moves the atoms and the cell, with the stress corrected for the finite cutoff."}, "notes": ["Eu's 4f electrons are in the valence. Functionals often place such levels poorly, and we haven't tested BEEF-vdW on them."], "caution": "Some of these results are doubtful; see the notes after them.", "values": {"volume_Å3_per_atom": 23.99, "density_g_per_cm3": 6.07, "formation_energy_eV_per_atom": -0.613, "band_gap_eV": 0.0, "magnetic_order": "ferromagnetic", "net_spin_moment_μB_per_formula_unit": 6.99, "largest_atomic_spin_moment_μB": 6.84}, "structure": {"cell": {"a": 4.39, "c": 7.188}, "sites": [["Eu", "1a", 0, 0, 0], ["Cd", "2d", "1/3", "2/3", 0.363], ["P", "2d", "1/3", "2/3", 0.7551]], "relaxed_in": "BEEF-vdW", "starting_structure": "a calculated one from the Materials Project", "before_relaxation": {"space_group": "P-3m1", "cell": {"a": 4.34, "c": 7.133}, "sites": [["Eu", "1a", 0, 0, 0], ["Cd", "2d", "1/3", "2/3", 0.3616], ["P", "2d", "1/3", "2/3", 0.753]]}}, "notes_on_the_results": {"notes": ["Relaxed EuCd₂P₂: space group P-3m1, 5 atoms in the primitive cell, 23.99 Å³ per atom, 6.07 g/cm³", "Neighbours: Eu has 6 P at 3.09 Å and 6 Cd at 3.64 Å [EuP₆ octahedron]. Cd has 4 P (3 at 2.67 and 1 at 2.82 Å), 3 Cd at 3.21 Å and 3 Eu at 3.64 Å [CdP₄ tetrahedron]. P has 4 Cd (3 at 2.67 and 1 at 2.82 Å) and 3 Eu at 3.09 Å.", "Formation energy: −0.613 eV per atom, from distorted bcc Eu (space group Cmme, antiferromagnetic in BEEF-vdW), hcp Cd (space group P6_3/mmc) and black P (space group Cmce; measured enthalpies usually start from red P or else from white P, which lies higher).", "Magnetism: undecided, since the lowest states are too close to rank with confidence. One has opposed spins and no net moment, and the results here are for another, which is ferromagnetic, with a net moment of 6.99 μB per formula unit (μ₀M = 0.680 T). The moments within atomic spheres, whose radii are about 0.4 of each atom's shortest bond and so grow with it, are Eu 6.84 μB.", "This is the lowest state found from five collinear starts. On the structure relaxed from parallel spins, rougher runs with fewer k-points give the states these energies in meV per Eu, by the share of Eu–Eu pairs that are opposed: parallel, 0; none at 4.39 Å and all at 7.19 Å, +1.9; 2/3 at 4.39 Å and half at 7.19 Å, +9.8; 2/3 at 4.39 Å and all at 7.19 Å, +10.1. With the full k-points, and relaxed only where that promised a gain, the best other state lies 1.8 meV per Eu higher. The list leaves out further states, from +10.3 up.", "Band gap (BEEF-vdW): none, as the valence and conduction bands overlap, by at least 0.09 eV. The density of states at the Fermi level, averaged over about 0.1 eV, is 0.03 per eV per atom. Its spin polarisation is 57%, in favour of the majority spin. It isn't a half-metal: the minority spin has a gap of 0.99 eV, but the Fermi level lies 0.10 eV above it."]}, "run_times": {"this_calculation": ["VASP, BEEF-vdW single point, 9 runs (spin-polarised): from 59 s (5 atoms, 288 k-points, light settings) to 5.5 min (10 atoms, 144 k-points, light settings) on 16 vCPUs, summing to 25 min.", "VASP, BEEF-vdW single point (20 atoms, 128 k-points, spin-polarised, light settings): 7.4 min on 32 vCPUs (Intel Xeon).", "The learned potential PET-OMat, finite-difference Hessian to precondition DFT's relaxation (5 atoms): 10 s on 4 vCPUs (AMD EPYC).", "VASP, BEEF-vdW relaxation (5 atoms, 240 k-points, spin-polarised, 3 steps): 4.7 min on 16 vCPUs (AMD EPYC).", "VASP, BEEF-vdW single point with band energies (5 atoms, 450 k-points, bands at 463 k-points, spin-polarised): 8.2 min on 16 vCPUs (AMD EPYC).", "Together these used 14 vCPU-hours."]}}